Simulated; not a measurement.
{"formula": "Y5Si4", "space_group": "Pnma", "property": "Bader charges", "method": {"name": "r²SCAN, with Bader's analysis of the density", "program": "our DFT code", "known_error": "In our tests on over 100 crystals, our DFT code's and VASP's mean charges of an element differed by 0.01 e in the median, and by about 0.3 e at most, in perchlorates, where our DFT code's match a calculation with all the electrons."}, "notes": ["Sites are numbered by element in the order of the structure's list, and are given only where an element's atoms differ by 0.05 e or more.", "A Bader charge is not an oxidation state: in a salt it's usually smaller, and in an alloy it also counts how the atoms share the space.", "Our own script averages the atoms' charges, and gives any maximum of the density on a bond between two like atoms of a non-metal or metalloid to those atoms.", "Electrons between the atoms, as in an electride, count as an atom's unless the density has a maximum there."], "caution": "The crystal's structure or ground state is in some doubt; see the notes after the results.", "values": {"mean_charges_e": {"Y": 1.52, "Si": -1.9}, "charges_of_unlike_sites_e": {"Y1": 1.46, "Y2": 1.56, "Y3": 1.52, "Si1": -1.95, "Si2": -1.86, "Si3": -1.9}, "mean_basin_volumes_Å3": {"Y": 17.3, "Si": 31.0}}, "structure": {"cell": {"a": 7.469, "b": 14.658, "c": 7.683}, "sites": [["Y", "4c", 0.1411, 0.25, 0.01], ["Y", "8d", 0.0333, 0.598, 0.6835], ["Y", "8d", 0.1862, 0.622, 0.1788], ["Si", "4c", 0.0173, 0.25, 0.6013], ["Si", "4c", 0.2562, 0.25, 0.375], ["Si", "8d", 0.1406, 0.0416, 0.9743]], "relaxed_in": "r²SCAN", "starting_structure": "a calculated one from the Materials Project"}, "ground_state": {"method": "r²SCAN", "program": "our DFT code", "energy_above_hull_meV_per_atom": 12, "magnetic_order": "ferromagnetic"}, "notes_on_the_results": {"notes": ["The remaining notes are on the crystal's structure and ground state.", "DFT often gives a metal weak moments that the real one lacks, so this one's may not be real."]}, "run_times": {"this_property": ["Our DFT code, r²SCAN single point with Bader charges (36 atoms, 120 k-points, spin-polarised): 98 s on 16 vCPUs (AMD EPYC)."]}}